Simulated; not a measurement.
{"material": "amorphous Ga₀.₆Ge₀.₄O₁.₇ on 4H-SiC", "family": "amorphous insulators on GaN and silicon carbide", "design": {"channel": "4H-SiC", "host": "Ga", "guest": "Ge", "share": 0.4, "nitrogen": 0}, "what": "one periodic stack of amorphous Ga₀.₆Ge₀.₄O₁.₇ and 4H-SiC(0001), with two interfaces", "formula": "Ga24C120Ge16H24O80Si120", "method": "Quenched from the melt with the learned potential PET-MAD, and partly relaxed in r²SCAN with the channel's inner planes held. The barriers use this stack's line-up, HSE06 edges for the channel, and dielectric-dependent PBE0 edges for the vibrating glass. The channel is two mirrored halves, whose backs are capped with hydrogen and face each other across a gap.", "check_against_measurements": {"summary": "Barriers for holes were compared with 18 photoemission values from three groups, mostly of simple oxides on GaN. A change of insulator within one group's values was 0.63 eV off, against 1.03 eV for predicting no change, but among the metal oxides alone it was hardly better than predicting no change. Barriers for electrons failed the same check (1.6 eV off, no better than no change), and oxynitrides, the interface's own dipole and the other properties are unchecked.", "properties": {"barrier for holes": {"bar": "missed, with an error in a change of 0.63 eV, where 0.5 was allowed and predicting no change gives 1.03", "least_change_taken_as_resolved": "0.65 eV"}}, "failed": {"barrier for electrons": "an error in a change of 1.63 eV, against a bar of 0.50 and 1.60 for predicting no change"}}, "known_limit": "Against 12 measured cases on GaN and SiC, ten of this method's conduction edges were within about 0.8 eV, as often high as low. MgO's was about 3 eV too low, and that of an oxide of Al and Ti 1.5 eV too high. So a change in the barrier for electrons between insulators was no better than predicting none.", "caveats": ["By our own rule, a cell is partly crystallised if its cations' strongest Bragg peak is over half a perfect crystal's. Glassy ones have 0.15 to 0.4 of it, and some lie between.", "The hybrid's gaps of these glasses can miss those of real films by about 2 eV either way. Silica's is 9.9 eV against a measured 8.9 (Afanas'ev and Stesmans, 2000), and MgO's barriers on GaN are 2.3 eV for holes and 0.1 for electrons, against a measured 1.2 and 2.8 (Supardan and colleagues, 2019)."], "quench_ps": 14.4, "partly_crystallised": false, "strongest_bragg_peak_of_the_cations": 0.277, "barriers_ev": {"electrons": -0.328, "holes": 2.869}, "r2scan_gap_at_one_k_point_ev": 2.125, "largest_force_left_ev_angstrom": 0.213, "structure_from_learned_potential": {"lattice_angstrom": [[9.228, 5.328, 0.0], [-9.228, 5.328, 0.0], [0.0, 0.0, 44.93]], "sites_fractional": [["Si", 0.0018, 0.5085, 0.6085], ["Si", 0.1698, 0.8412, 0.6101], ["Si", 0.0036, 0.0041, 0.6091], ["Si", 0.1683, 0.3362, 0.6092], ["Si", 0.3322, 0.6709, 0.6105], ["Si", 0.3345, 0.1707, 0.6096], ["Si", 0.495, 0.4976, 0.6119], ["Si", 0.6704, 0.8356, 0.6111], ["Si", 0.5036, 0.0024, 0.6108], ["Si", 0.6712, 0.3408, 0.6103], ["Si", 0.836, 0.6713, 0.6087], ["Si", 0.8362, 0.1685, 0.61], ["C", 0.1683, 0.6732, 0.5956], ["C", 0.3375, 0.0047, 0.5962], ["C", 0.1684, 0.1701, 0.5951], ["C", 0.3338, 0.5038, 0.5963], ["C", 0.5023, 0.8351, 0.5967], ["C", 0.5017, 0.336, 0.5966], ["C", 0.6647, 0.6654, 0.5973], ["C", 0.8358, 0.0018, 0.5956], ["C", 0.6691, 0.1709, 0.597], ["C", 0.8349, 0.5046, 0.5949], ["C", 0.0019, 0.837, 0.5955], ["C", 0.0015, 0.3384, 0.5964], ["Si", 0.1671, 0.6681, 0.5538], ["Si", 0.3342, 0.0008, 0.5541], ["Si", 0.1668, 0.1671, 0.5536], ["Si", 0.3338, 0.5009, 0.5542], ["Si", 0.5004, 0.8335, 0.5545], ["Si", 0.5002, 0.3338, 0.5543], ["Si", 0.6656, 0.666, 0.5545], ["Si", 0.8335, 0.0001, 0.554], ["Si", 0.6667, 0.1672, 0.5544], ["Si", 0.8334, 0.5007, 0.5534], ["Si", 0.0004, 0.8339, 0.5537], ["Si", 0.0002, 0.3341, 0.554], ["C", 0.1667, 0.5, 0.54], ["C", 0.3333, 0.8333, 0.54], ["C", 0.1667, 1.0, 0.54], ["C", 0.3333, 0.3333, 0.54], ["C", 0.5, 0.6667, 0.54], ["C", 0.5, 0.1667, 0.54], ["C", 0.6667, 0.5, 0.54], ["C", 0.8333, 0.8333, 0.54], ["C", 0.6667, 1.0, 0.54], ["C", 0.8333, 0.3333, 0.54], ["C", 0.0, 0.6667, 0.54], ["C", 0.0, 0.1667, 0.54], ["Si", 0.1667, 0.5, 0.4979], ["Si", 0.3333, 0.8333, 0.4979], ["Si", 0.1667, 1.0, 0.4979], ["Si", 0.3333, 0.3333, 0.4979], ["Si", 0.5, 0.6667, 0.4979], ["Si", 0.5, 0.1667, 0.4979], ["Si", 0.6667, 0.5, 0.4979], ["Si", 0.8333, 0.8333, 0.4979], ["Si", 0.6667, 1.0, 0.4979], ["Si", 0.8333, 0.3333, 0.4979], ["Si", 0.0, 0.6667, 0.4979], ["Si", 0.0, 0.1667, 0.4979], ["C", 0.1667, 0.6667, 0.4838], ["C", 0.3333, 0.0, 0.4838], ["C", 0.1667, 0.1667, 0.4838], ["C", 0.3333, 0.5, 0.4838], ["C", 0.5, 0.8333, 0.4838], ["C", 0.5, 0.3333, 0.4838], ["C", 0.6667, 0.6667, 0.4838], ["C", 0.8333, 0.0, 0.4838], ["C", 0.6667, 0.1667, 0.4838], ["C", 0.8333, 0.5, 0.4838], ["C", 0.0, 0.8333, 0.4838], ["C", 0.0, 0.3333, 0.4838], ["Si", 0.1667, 0.6667, 0.4418], ["Si", 0.3333, 0.0, 0.4418], ["Si", 0.1667, 0.1667, 0.4418], ["Si", 0.3333, 0.5, 0.4418], ["Si", 0.5, 0.8333, 0.4418], ["Si", 0.5, 0.3333, 0.4418], ["Si", 0.6667, 0.6667, 0.4418], ["Si", 0.8333, 0.0, 0.4418], ["Si", 0.6667, 0.1667, 0.4418], ["Si", 0.8333, 0.5, 0.4418], ["Si", 0.0, 0.8333, 0.4418], ["Si", 0.0, 0.3333, 0.4418], ["C", 1.0, 0.5, 0.4279], ["C", 0.1667, 0.8333, 0.4279], ["C", 0.0, 0.0, 0.4279], ["C", 0.1667, 0.3333, 0.4279], ["C", 0.3333, 0.6667, 0.4279], ["C", 0.3333, 0.1667, 0.4279], ["C", 0.5, 0.5, 0.4279], ["C", 0.6667, 0.8333, 0.4279], ["C", 0.5, 1.0, 0.4279], ["C", 0.6667, 0.3333, 0.4279], ["C", 0.8333, 0.6667, 0.4279], ["C", 0.8333, 0.1667, 0.4279], ["Si", 1.0, 0.5, 0.3858], ["Si", 0.1667, 0.8333, 0.3858], ["Si", 0.0, 0.0, 0.3858], ["Si", 0.1667, 0.3333, 0.3858], ["Si", 0.3333, 0.6667, 0.3858], ["Si", 0.3333, 0.1667, 0.3858], ["Si", 0.5, 0.5, 0.3858], ["Si", 0.6667, 0.8333, 0.3858], ["Si", 0.5, 1.0, 0.3858], ["Si", 0.6667, 0.3333, 0.3858], ["Si", 0.8333, 0.6667, 0.3858], ["Si", 0.8333, 0.1667, 0.3858], ["C", 0.1667, 0.6667, 0.3717], ["C", 0.3333, 0.0, 0.3717], ["C", 0.1667, 0.1667, 0.3717], ["C", 0.3333, 0.5, 0.3717], ["C", 0.5, 0.8333, 0.3717], ["C", 0.5, 0.3333, 0.3717], ["C", 0.6667, 0.6667, 0.3717], ["C", 0.8333, 0.0, 0.3717], ["C", 0.6667, 0.1667, 0.3717], ["C", 0.8333, 0.5, 0.3717], ["C", 0.0, 0.8333, 0.3717], ["C", 0.0, 0.3333, 0.3717], ["H", 0.1667, 0.6667, 0.3479], ["H", 0.3333, 0.0, 0.3479], ["H", 0.1667, 0.1667, 0.3479], ["H", 0.3333, 0.5, 0.3479], ["H", 0.5, 0.8333, 0.3479], ["H", 0.5, 0.3333, 0.3479], ["H", 0.6667, 0.6667, 0.3479], ["H", 0.8333, 0.0, 0.3479], ["H", 0.6667, 0.1667, 0.3479], ["H", 0.8333, 0.5, 0.3479], ["H", 0.0, 0.8333, 0.3479], ["H", 0.0, 0.3333, 0.3479], ["Si", 0.9987, 0.5009, 0.9993], ["Si", 0.1691, 0.8342, 0.0003], ["Si", 0.005, 0.0065, 0.9997], ["Si", 0.1666, 0.3346, 0.0008], ["Si", 0.3353, 0.6685, 0.0019], ["Si", 0.3323, 0.1692, 0.9994], ["Si", 0.5018, 0.5016, 0.9995], ["Si", 0.6708, 0.8328, 0.0014], ["Si", 0.5009, 0.0002, 0.0012], ["Si", 0.6707, 0.3333, 0.9987], ["Si", 0.8306, 0.6618, 0.9996], ["Si", 0.8277, 0.1612, 0.9981], ["C", 0.167, 0.6665, 0.0141], ["C", 0.334, 0.0021, 0.0139], ["C", 0.1689, 0.1694, 0.0151], ["C", 0.3344, 0.5017, 0.0141], ["C", 0.5023, 0.8344, 0.0149], ["C", 0.5024, 0.334, 0.0125], ["C", 0.6678, 0.6655, 0.0147], ["C", 0.8362, 0.0013, 0.0139], ["C", 0.6661, 0.1663, 0.0138], ["C", 0.8337, 0.4992, 0.0143], ["C", 0.0002, 0.8338, 0.0121], ["C", 0.9965, 0.3321, 0.0126], ["Si", 0.1664, 0.6663, 0.0562], ["Si", 0.3334, 0.0008, 0.056], ["Si", 0.167, 0.167, 0.0564], ["Si", 0.3336, 0.5003, 0.0562], ["Si", 0.5005, 0.8336, 0.0566], ["Si", 0.5006, 0.3334, 0.0553], ["Si", 0.6669, 0.6661, 0.0562], ["Si", 0.8342, 0.0007, 0.0559], ["Si", 0.6667, 0.1669, 0.0558], ["Si", 0.8331, 0.4996, 0.0559], ["Si", 0.9998, 0.8334, 0.0554], ["Si", 0.9987, 0.3328, 0.0553], ["C", 0.1667, 0.5, 0.0699], ["C", 0.3333, 0.8333, 0.0699], ["C", 0.1667, 1.0, 0.0699], ["C", 0.3333, 0.3333, 0.0699], ["C", 0.5, 0.6667, 0.0699], ["C", 0.5, 0.1667, 0.0699], ["C", 0.6667, 0.5, 0.0699], ["C", 0.8333, 0.8333, 0.0699], ["C", 0.6667, 1.0, 0.0699], ["C", 0.8333, 0.3333, 0.0699], ["C", 0.0, 0.6667, 0.0699], ["C", 0.0, 0.1667, 0.0699], ["Si", 0.1667, 0.5, 0.1121], ["Si", 0.3333, 0.8333, 0.1121], ["Si", 0.1667, 1.0, 0.1121], ["Si", 0.3333, 0.3333, 0.1121], ["Si", 0.5, 0.6667, 0.1121], ["Si", 0.5, 0.1667, 0.1121], ["Si", 0.6667, 0.5, 0.1121], ["Si", 0.8333, 0.8333, 0.1121], ["Si", 0.6667, 1.0, 0.1121], ["Si", 0.8333, 0.3333, 0.1121], ["Si", 0.0, 0.6667, 0.1121], ["Si", 0.0, 0.1667, 0.1121], ["C", 0.1667, 0.6667, 0.1261], ["C", 0.3333, 0.0, 0.1261], ["C", 0.1667, 0.1667, 0.1261], ["C", 0.3333, 0.5, 0.1261], ["C", 0.5, 0.8333, 0.1261], ["C", 0.5, 0.3333, 0.1261], ["C", 0.6667, 0.6667, 0.1261], ["C", 0.8333, 0.0, 0.1261], ["C", 0.6667, 0.1667, 0.1261], ["C", 0.8333, 0.5, 0.1261], ["C", 0.0, 0.8333, 0.1261], ["C", 0.0, 0.3333, 0.1261], ["Si", 0.1667, 0.6667, 0.1681], ["Si", 0.3333, 0.0, 0.1681], ["Si", 0.1667, 0.1667, 0.1681], ["Si", 0.3333, 0.5, 0.1681], ["Si", 0.5, 0.8333, 0.1681], ["Si", 0.5, 0.3333, 0.1681], ["Si", 0.6667, 0.6667, 0.1681], ["Si", 0.8333, 0.0, 0.1681], ["Si", 0.6667, 0.1667, 0.1681], ["Si", 0.8333, 0.5, 0.1681], ["Si", 0.0, 0.8333, 0.1681], ["Si", 0.0, 0.3333, 0.1681], ["C", 1.0, 0.5, 0.182], ["C", 0.1667, 0.8333, 0.182], ["C", 0.0, 0.0, 0.182], ["C", 0.1667, 0.3333, 0.182], ["C", 0.3333, 0.6667, 0.182], ["C", 0.3333, 0.1667, 0.182], ["C", 0.5, 0.5, 0.182], ["C", 0.6667, 0.8333, 0.182], ["C", 0.5, 1.0, 0.182], ["C", 0.6667, 0.3333, 0.182], ["C", 0.8333, 0.6667, 0.182], ["C", 0.8333, 0.1667, 0.182], ["Si", 1.0, 0.5, 0.2242], ["Si", 0.1667, 0.8333, 0.2242], ["Si", 0.0, 0.0, 0.2242], ["Si", 0.1667, 0.3333, 0.2242], ["Si", 0.3333, 0.6667, 0.2242], ["Si", 0.3333, 0.1667, 0.2242], ["Si", 0.5, 0.5, 0.2242], ["Si", 0.6667, 0.8333, 0.2242], ["Si", 0.5, 1.0, 0.2242], ["Si", 0.6667, 0.3333, 0.2242], ["Si", 0.8333, 0.6667, 0.2242], ["Si", 0.8333, 0.1667, 0.2242], ["C", 0.1667, 0.6667, 0.2382], ["C", 0.3333, 0.0, 0.2382], ["C", 0.1667, 0.1667, 0.2382], ["C", 0.3333, 0.5, 0.2382], ["C", 0.5, 0.8333, 0.2382], ["C", 0.5, 0.3333, 0.2382], ["C", 0.6667, 0.6667, 0.2382], ["C", 0.8333, 0.0, 0.2382], ["C", 0.6667, 0.1667, 0.2382], ["C", 0.8333, 0.5, 0.2382], ["C", 0.0, 0.8333, 0.2382], ["C", 0.0, 0.3333, 0.2382], ["H", 0.1667, 0.6667, 0.262], ["H", 0.3333, 0.0, 0.262], ["H", 0.1667, 0.1667, 0.262], ["H", 0.3333, 0.5, 0.262], ["H", 0.5, 0.8333, 0.262], ["H", 0.5, 0.3333, 0.262], ["H", 0.6667, 0.6667, 0.262], ["H", 0.8333, 0.0, 0.262], ["H", 0.6667, 0.1667, 0.262], ["H", 0.8333, 0.5, 0.262], ["H", 0.0, 0.8333, 0.262], ["H", 0.0, 0.3333, 0.262], ["O", 0.1797, 0.8642, 0.6464], ["Ge", 0.86, 0.3122, 0.7113], ["O", 0.5105, 0.7887, 0.8031], ["O", 0.3702, 0.078, 0.8614], ["O", 0.224, 0.7407, 0.8119], ["O", 0.9408, 0.5465, 0.7875], ["O", 0.1464, 0.5357, 0.7483], ["O", 0.369, 0.8378, 0.7566], ["O", 0.215, 0.7063, 0.6972], ["O", 0.0634, 0.0726, 0.8548], ["O", 0.482, 0.0415, 0.8086], ["O", 0.8838, 0.9292, 0.913], ["O", 0.4497, 0.3758, 0.7076], ["Ga", 0.9891, 0.3953, 0.7756], ["O", 0.9207, 0.7839, 0.8662], ["Ge", 0.1725, 0.1864, 0.946], ["O", 0.4994, 0.2779, 0.7659], ["O", 0.5109, 0.9964, 0.6472], ["Ga", 0.8237, 0.8416, 0.6752], ["O", 0.8388, 0.0121, 0.6898], ["O", 0.5005, 0.5095, 0.9637], ["Ge", 0.3394, 0.8374, 0.9479], ["O", 0.5587, 0.6691, 0.8573], ["O", 0.691, 0.3692, 0.6466], ["Ga", 0.6792, 0.0303, 0.6746], ["Ge", 0.2522, 0.3503, 0.7943], ["Ga", 0.5349, 0.8463, 0.7353], ["O", 0.2478, 0.1976, 0.807], ["O", 0.8464, 0.6743, 0.646], ["O", 0.9987, 0.557, 0.846], ["O", 0.7333, 0.6773, 0.6971], ["Ga", 0.6893, 0.21, 0.932], ["Ga", 0.1746, 0.5716, 0.8333], ["O", 0.1783, 0.1861, 0.6887], ["Ga", 0.2868, 0.5009, 0.7331], ["O", 0.9499, 0.2174, 0.7277], ["O", 0.7997, 0.9831, 0.8506], ["Ge", 0.4004, 0.8644, 0.7966], ["O", 0.6982, 0.1876, 0.6961], ["Ga", 0.0, 0.1859, 0.6753], ["O", 0.3161, 0.1701, 0.9629], ["Ge", 0.4999, 0.4975, 0.841], ["O", 0.7975, 0.1353, 0.9623], ["Ga", 0.8856, 0.4089, 0.8724], ["O", 0.6288, 0.4542, 0.8278], ["O", 0.0331, 0.7506, 0.744], ["Ge", 0.0499, 0.9265, 0.7341], ["Ga", 0.8525, 0.1393, 0.8741], ["O", 0.9375, 0.2044, 0.7855], ["Ge", 0.9316, 0.9061, 0.8375], ["O", 0.6805, 0.986, 0.756], ["Ga", 0.4945, 0.6478, 0.942], ["O", 0.3468, 0.6858, 0.964], ["O", 0.0211, 0.032, 0.9634], ["Ga", 0.5477, 0.0805, 0.847], ["O", 0.0081, 0.3669, 0.6852], ["O", 0.1703, 0.985, 0.9091], ["O", 0.1796, 0.2342, 0.9095], ["O", 0.4805, 0.647, 0.7379], ["Ga", 0.1903, 0.7229, 0.737], ["O", 0.9977, 0.5128, 0.9627], ["O", 0.7495, 0.1002, 0.9091], ["O", 0.0158, 0.0044, 0.6458], ["Ge", 0.1815, 0.0188, 0.6704], ["Ga", 0.1675, 0.5431, 0.6727], ["O", 0.0118, 0.3284, 0.8771], ["Ga", 0.3602, 0.2332, 0.739], ["O", 0.3126, 0.6742, 0.6465], ["O", 0.6711, 0.8223, 0.9655], ["O", 0.8411, 0.1612, 0.6458], ["O", 0.5179, 0.8828, 0.6964], ["O", 0.2621, 0.3432, 0.7551], ["Ga", 0.5839, 0.4376, 0.7872], ["O", 0.5081, 0.1569, 0.9143], ["O", 0.1868, 0.8322, 0.9638], ["Ge", 0.8678, 0.0825, 0.7551], ["O", 0.7379, 0.2242, 0.8567], ["Ga", 0.5926, 0.5704, 0.7219], ["O", 0.4727, 0.4771, 0.6483], ["O", 0.6968, 0.5657, 0.7564], ["O", 0.9786, 0.6901, 0.9154], ["O", 0.22, 0.0496, 0.7458], ["Ge", 0.3321, 0.3565, 0.6735], ["Ga", 0.7515, 0.9577, 0.9336], ["Ge", 0.9816, 0.8481, 0.9024], ["O", 0.0427, 0.8696, 0.8127], ["O", 0.8445, 0.3751, 0.7474], ["Ga", 0.2203, 0.4025, 0.8896], ["O", 0.1689, 0.335, 0.6458], ["Ga", 0.2533, 0.1595, 0.8465], ["O", 0.9171, 0.9464, 0.752], ["Ge", 0.8373, 0.5197, 0.6639], ["O", 0.522, 0.893, 0.8574], ["O", 0.8139, 0.4041, 0.9115], ["Ge", 0.6362, 0.836, 0.8332], ["Ge", 0.346, 0.0264, 0.9002], ["O", 0.3354, 0.8514, 0.9091], ["O", 0.7682, 0.8047, 0.8152], ["O", 0.2898, 0.484, 0.6925], ["Ga", 0.44, 0.7257, 0.885], ["O", 0.8602, 0.4988, 0.7012], ["O", 0.8189, 0.641, 0.9633], ["Ge", 0.8802, 0.5458, 0.9402], ["O", 0.3621, 0.5559, 0.9116], ["O", 0.1527, 0.4376, 0.8045], ["Ga", 0.0144, 0.6921, 0.8155], ["O", 0.5691, 0.8074, 0.9168], ["O", 0.4363, 0.4929, 0.8028], ["Ga", 0.8639, 0.5607, 0.749], ["O", 0.0207, 0.899, 0.6947], ["O", 0.2745, 0.5778, 0.8647], ["O", 0.1708, 0.3324, 0.9647], ["O", 0.3491, 0.3597, 0.8608], ["O", 0.6944, 0.3383, 0.9624], ["O", 0.6848, 0.8407, 0.647], ["O", 0.3228, 0.1758, 0.6462], ["Ga", 0.3575, 0.8774, 0.6761], ["O", 0.9986, 0.5308, 0.6454], ["O", 0.3139, 0.0105, 0.6925], ["O", 0.4929, 0.9883, 0.964]]}, "structure_after_r2scan": {"lattice_angstrom": [[9.228, 5.328, 0.0], [-9.228, 5.328, 0.0], [0.0, 0.0, 44.93]], "sites_fractional": [["Si", 0.997, 0.5056, 0.6104], ["Si", 0.1687, 0.8383, 0.6099], ["Si", 0.0007, 1.0, 0.6085], ["Si", 0.1663, 0.3337, 0.6087], ["Si", 0.3287, 0.6667, 0.6105], ["Si", 0.3319, 0.1683, 0.6092], ["Si", 0.4928, 0.4952, 0.6113], ["Si", 0.6659, 0.8305, 0.6102], ["Si", 0.5006, 0.9989, 0.6108], ["Si", 0.6682, 0.3393, 0.6109], ["Si", 0.8353, 0.6695, 0.6074], ["Si", 0.8344, 0.1634, 0.6113], ["C", 0.1648, 0.6695, 0.5961], ["C", 0.3357, 0.0026, 0.5963], ["C", 0.1658, 0.1672, 0.5949], ["C", 0.3319, 0.5019, 0.5959], ["C", 0.499, 0.832, 0.5966], ["C", 0.4995, 0.3332, 0.5964], ["C", 0.6634, 0.6627, 0.5967], ["C", 0.8329, 0.9983, 0.5957], ["C", 0.6678, 0.1689, 0.5981], ["C", 0.8324, 0.5017, 0.5952], ["C", 0.0019, 0.8351, 0.595], ["C", 0.9983, 0.3356, 0.5974], ["Si", 0.1661, 0.6672, 0.554], ["Si", 0.334, 0.0005, 0.5541], ["Si", 0.1664, 0.1667, 0.5534], ["Si", 0.3335, 0.5008, 0.554], ["Si", 0.4997, 0.8327, 0.5543], ["Si", 0.5, 0.3332, 0.5542], ["Si", 0.6653, 0.6654, 0.5542], ["Si", 0.8332, 0.9997, 0.5539], ["Si", 0.6668, 0.167, 0.5548], ["Si", 0.8332, 0.5, 0.5535], ["Si", 0.0007, 0.8337, 0.5534], ["Si", 0.9994, 0.3337, 0.5545], ["C", 0.1667, 0.5, 0.54], ["C", 0.3333, 0.8333, 0.54], ["C", 0.1667, 1.0, 0.54], ["C", 0.3333, 0.3333, 0.54], ["C", 0.5, 0.6667, 0.54], ["C", 0.5, 0.1667, 0.54], ["C", 0.6667, 0.5, 0.54], ["C", 0.8333, 0.8333, 0.54], ["C", 0.6667, 1.0, 0.54], ["C", 0.8333, 0.3333, 0.54], ["C", 0.0, 0.6667, 0.54], ["C", 0.0, 0.1667, 0.54], ["Si", 0.1667, 0.5, 0.4979], ["Si", 0.3333, 0.8333, 0.4979], ["Si", 0.1667, 1.0, 0.4979], ["Si", 0.3333, 0.3333, 0.4979], ["Si", 0.5, 0.6667, 0.4979], ["Si", 0.5, 0.1667, 0.4979], ["Si", 0.6667, 0.5, 0.4979], ["Si", 0.8333, 0.8333, 0.4979], ["Si", 0.6667, 1.0, 0.4979], ["Si", 0.8333, 0.3333, 0.4979], ["Si", 0.0, 0.6667, 0.4979], ["Si", 0.0, 0.1667, 0.4979], ["C", 0.1667, 0.6667, 0.4838], ["C", 0.3333, 0.0, 0.4838], ["C", 0.1667, 0.1667, 0.4838], ["C", 0.3333, 0.5, 0.4838], ["C", 0.5, 0.8333, 0.4838], ["C", 0.5, 0.3333, 0.4838], ["C", 0.6667, 0.6667, 0.4838], ["C", 0.8333, 0.0, 0.4838], ["C", 0.6667, 0.1667, 0.4838], ["C", 0.8333, 0.5, 0.4838], ["C", 0.0, 0.8333, 0.4838], ["C", 0.0, 0.3333, 0.4838], ["Si", 0.1667, 0.6667, 0.4418], ["Si", 0.3333, 0.0, 0.4418], ["Si", 0.1667, 0.1667, 0.4418], ["Si", 0.3333, 0.5, 0.4418], ["Si", 0.5, 0.8333, 0.4418], ["Si", 0.5, 0.3333, 0.4418], ["Si", 0.6667, 0.6667, 0.4418], ["Si", 0.8333, 0.0, 0.4418], ["Si", 0.6667, 0.1667, 0.4418], ["Si", 0.8333, 0.5, 0.4418], ["Si", 0.0, 0.8333, 0.4418], ["Si", 0.0, 0.3333, 0.4418], ["C", 1.0, 0.5, 0.4279], ["C", 0.1667, 0.8333, 0.4279], ["C", 0.0, 0.0, 0.4279], ["C", 0.1667, 0.3333, 0.4279], ["C", 0.3333, 0.6667, 0.4279], ["C", 0.3333, 0.1667, 0.4279], ["C", 0.5, 0.5, 0.4279], ["C", 0.6667, 0.8333, 0.4279], ["C", 0.5, 1.0, 0.4279], ["C", 0.6667, 0.3333, 0.4279], ["C", 0.8333, 0.6667, 0.4279], ["C", 0.8333, 0.1667, 0.4279], ["Si", 1.0, 0.5, 0.3858], ["Si", 0.1667, 0.8333, 0.3858], ["Si", 0.0, 0.0, 0.3858], ["Si", 0.1667, 0.3333, 0.3858], ["Si", 0.3333, 0.6667, 0.3858], ["Si", 0.3333, 0.1667, 0.3858], ["Si", 0.5, 0.5, 0.3858], ["Si", 0.6667, 0.8333, 0.3858], ["Si", 0.5, 1.0, 0.3858], ["Si", 0.6667, 0.3333, 0.3858], ["Si", 0.8333, 0.6667, 0.3858], ["Si", 0.8333, 0.1667, 0.3858], ["C", 0.1667, 0.6667, 0.3717], ["C", 0.3333, 0.0, 0.3717], ["C", 0.1667, 0.1667, 0.3717], ["C", 0.3333, 0.5, 0.3717], ["C", 0.5, 0.8333, 0.3717], ["C", 0.5, 0.3333, 0.3717], ["C", 0.6667, 0.6667, 0.3717], ["C", 0.8333, 0.0, 0.3717], ["C", 0.6667, 0.1667, 0.3717], ["C", 0.8333, 0.5, 0.3717], ["C", 0.0, 0.8333, 0.3717], ["C", 0.0, 0.3333, 0.3717], ["H", 0.1667, 0.6667, 0.3479], ["H", 0.3333, 0.0, 0.3479], ["H", 0.1667, 0.1667, 0.3479], ["H", 0.3333, 0.5, 0.3479], ["H", 0.5, 0.8333, 0.3479], ["H", 0.5, 0.3333, 0.3479], ["H", 0.6667, 0.6667, 0.3479], ["H", 0.8333, 0.0, 0.3479], ["H", 0.6667, 0.1667, 0.3479], ["H", 0.8333, 0.5, 0.3479], ["H", 0.0, 0.8333, 0.3479], ["H", 0.0, 0.3333, 0.3479], ["Si", 0.9993, 0.4982, 0.9999], ["Si", 0.1677, 0.8319, 0.0004], ["Si", 0.0017, 0.0032, 0.9997], ["Si", 0.1657, 0.3319, 0.0007], ["Si", 0.335, 0.6654, 0.0025], ["Si", 0.3313, 0.1657, 0.9997], ["Si", 0.501, 0.4986, 0.9998], ["Si", 0.6692, 0.8322, 0.0002], ["Si", 0.5001, 0.9982, 0.0014], ["Si", 0.6706, 0.3341, 0.9987], ["Si", 0.8308, 0.66, 0.9989], ["Si", 0.8284, 0.1647, 0.9981], ["C", 0.1671, 0.665, 0.0142], ["C", 0.3331, 0.9997, 0.014], ["C", 0.1673, 0.1667, 0.015], ["C", 0.3336, 0.4989, 0.0141], ["C", 0.5017, 0.8324, 0.0148], ["C", 0.5015, 0.3316, 0.0126], ["C", 0.6677, 0.6651, 0.0139], ["C", 0.8339, 0.0007, 0.0133], ["C", 0.6647, 0.166, 0.0137], ["C", 0.8339, 0.4981, 0.0144], ["C", 0.9992, 0.832, 0.012], ["C", 0.9981, 0.3312, 0.0131], ["Si", 0.1664, 0.666, 0.0562], ["Si", 0.3332, 0.0003, 0.056], ["Si", 0.1666, 0.1666, 0.0563], ["Si", 0.3334, 0.4998, 0.0562], ["Si", 0.5006, 0.8332, 0.0565], ["Si", 0.5006, 0.3329, 0.0554], ["Si", 0.6671, 0.6663, 0.0558], ["Si", 0.8336, 0.0005, 0.0555], ["Si", 0.6663, 0.1669, 0.0558], ["Si", 0.833, 0.4993, 0.0559], ["Si", 0.9996, 0.8329, 0.0553], ["Si", 0.9991, 0.3324, 0.0555], ["C", 0.1667, 0.5, 0.0699], ["C", 0.3333, 0.8333, 0.0699], ["C", 0.1667, 1.0, 0.0699], ["C", 0.3333, 0.3333, 0.0699], ["C", 0.5, 0.6667, 0.0699], ["C", 0.5, 0.1667, 0.0699], ["C", 0.6667, 0.5, 0.0699], ["C", 0.8333, 0.8333, 0.0699], ["C", 0.6667, 1.0, 0.0699], ["C", 0.8333, 0.3333, 0.0699], ["C", 0.0, 0.6667, 0.0699], ["C", 0.0, 0.1667, 0.0699], ["Si", 0.1667, 0.5, 0.1121], ["Si", 0.3333, 0.8333, 0.1121], ["Si", 0.1667, 1.0, 0.1121], ["Si", 0.3333, 0.3333, 0.1121], ["Si", 0.5, 0.6667, 0.1121], ["Si", 0.5, 0.1667, 0.1121], ["Si", 0.6667, 0.5, 0.1121], ["Si", 0.8333, 0.8333, 0.1121], ["Si", 0.6667, 1.0, 0.1121], ["Si", 0.8333, 0.3333, 0.1121], ["Si", 0.0, 0.6667, 0.1121], ["Si", 0.0, 0.1667, 0.1121], ["C", 0.1667, 0.6667, 0.1261], ["C", 0.3333, 0.0, 0.1261], ["C", 0.1667, 0.1667, 0.1261], ["C", 0.3333, 0.5, 0.1261], ["C", 0.5, 0.8333, 0.1261], ["C", 0.5, 0.3333, 0.1261], ["C", 0.6667, 0.6667, 0.1261], ["C", 0.8333, 0.0, 0.1261], ["C", 0.6667, 0.1667, 0.1261], ["C", 0.8333, 0.5, 0.1261], ["C", 0.0, 0.8333, 0.1261], ["C", 0.0, 0.3333, 0.1261], ["Si", 0.1667, 0.6667, 0.1681], ["Si", 0.3333, 0.0, 0.1681], ["Si", 0.1667, 0.1667, 0.1681], ["Si", 0.3333, 0.5, 0.1681], ["Si", 0.5, 0.8333, 0.1681], ["Si", 0.5, 0.3333, 0.1681], ["Si", 0.6667, 0.6667, 0.1681], ["Si", 0.8333, 0.0, 0.1681], ["Si", 0.6667, 0.1667, 0.1681], ["Si", 0.8333, 0.5, 0.1681], ["Si", 0.0, 0.8333, 0.1681], ["Si", 0.0, 0.3333, 0.1681], ["C", 1.0, 0.5, 0.182], ["C", 0.1667, 0.8333, 0.182], ["C", 0.0, 0.0, 0.182], ["C", 0.1667, 0.3333, 0.182], ["C", 0.3333, 0.6667, 0.182], ["C", 0.3333, 0.1667, 0.182], ["C", 0.5, 0.5, 0.182], ["C", 0.6667, 0.8333, 0.182], ["C", 0.5, 1.0, 0.182], ["C", 0.6667, 0.3333, 0.182], ["C", 0.8333, 0.6667, 0.182], ["C", 0.8333, 0.1667, 0.182], ["Si", 1.0, 0.5, 0.2242], ["Si", 0.1667, 0.8333, 0.2242], ["Si", 0.0, 0.0, 0.2242], ["Si", 0.1667, 0.3333, 0.2242], ["Si", 0.3333, 0.6667, 0.2242], ["Si", 0.3333, 0.1667, 0.2242], ["Si", 0.5, 0.5, 0.2242], ["Si", 0.6667, 0.8333, 0.2242], ["Si", 0.5, 1.0, 0.2242], ["Si", 0.6667, 0.3333, 0.2242], ["Si", 0.8333, 0.6667, 0.2242], ["Si", 0.8333, 0.1667, 0.2242], ["C", 0.1667, 0.6667, 0.2382], ["C", 0.3333, 0.0, 0.2382], ["C", 0.1667, 0.1667, 0.2382], ["C", 0.3333, 0.5, 0.2382], ["C", 0.5, 0.8333, 0.2382], ["C", 0.5, 0.3333, 0.2382], ["C", 0.6667, 0.6667, 0.2382], ["C", 0.8333, 0.0, 0.2382], ["C", 0.6667, 0.1667, 0.2382], ["C", 0.8333, 0.5, 0.2382], ["C", 0.0, 0.8333, 0.2382], ["C", 0.0, 0.3333, 0.2382], ["H", 0.1667, 0.6667, 0.262], ["H", 0.3333, 0.0, 0.262], ["H", 0.1667, 0.1667, 0.262], ["H", 0.3333, 0.5, 0.262], ["H", 0.5, 0.8333, 0.262], ["H", 0.5, 0.3333, 0.262], ["H", 0.6667, 0.6667, 0.262], ["H", 0.8333, 0.0, 0.262], ["H", 0.6667, 0.1667, 0.262], ["H", 0.8333, 0.5, 0.262], ["H", 0.0, 0.8333, 0.262], ["H", 0.0, 0.3333, 0.262], ["O", 0.1844, 0.8638, 0.6469], ["Ge", 0.8443, 0.2914, 0.7088], ["O", 0.5089, 0.75, 0.8011], ["O", 0.3725, 0.0439, 0.8601], ["O", 0.2186, 0.6969, 0.8117], ["O", 0.9368, 0.5098, 0.7868], ["O", 0.1393, 0.5037, 0.7468], ["O", 0.3589, 0.7979, 0.7562], ["O", 0.2013, 0.6934, 0.6968], ["O", 0.0612, 0.0385, 0.8513], ["O", 0.4751, 0.9984, 0.8077], ["O", 0.8926, 0.8936, 0.9114], ["O", 0.4362, 0.3413, 0.7024], ["Ga", 0.9835, 0.3586, 0.7733], ["O", 0.9224, 0.7459, 0.8639], ["Ge", 0.1683, 0.1759, 0.9471], ["O", 0.4916, 0.226, 0.7554], ["O", 0.5007, 0.9845, 0.6473], ["Ga", 0.8152, 0.8116, 0.6719], ["O", 0.8164, 0.9671, 0.6902], ["O", 0.4963, 0.4956, 0.9639], ["Ge", 0.3367, 0.8287, 0.9489], ["O", 0.5524, 0.6189, 0.8531], ["O", 0.683, 0.3718, 0.6473], ["Ga", 0.6654, 0.9992, 0.6731], ["Ge", 0.2353, 0.3013, 0.7901], ["Ga", 0.523, 0.8098, 0.7331], ["O", 0.2495, 0.1593, 0.8041], ["O", 0.8548, 0.6818, 0.6447], ["O", 0.9907, 0.5126, 0.8458], ["O", 0.7249, 0.6211, 0.6903], ["Ga", 0.6912, 0.1793, 0.9332], ["Ga", 0.1607, 0.5211, 0.8313], ["O", 0.162, 0.1661, 0.6878], ["Ga", 0.2813, 0.4678, 0.7318], ["O", 0.9322, 0.1794, 0.7233], ["O", 0.7912, 0.9369, 0.8511], ["Ge", 0.3936, 0.8208, 0.796], ["O", 0.6836, 0.1582, 0.6949], ["Ga", 0.9792, 0.1567, 0.6807], ["O", 0.3125, 0.1599, 0.9631], ["Ge", 0.4869, 0.4473, 0.8358], ["O", 0.8056, 0.1575, 0.9626], ["Ga", 0.8782, 0.3679, 0.8734], ["O", 0.605, 0.3922, 0.8211], ["O", 0.0171, 0.7135, 0.7432], ["Ge", 0.0371, 0.8897, 0.7331], ["Ga", 0.8395, 0.0945, 0.8743], ["O", 0.929, 0.1648, 0.7811], ["Ge", 0.9308, 0.8689, 0.8357], ["O", 0.6668, 0.9513, 0.7536], ["Ga", 0.4577, 0.6057, 0.9408], ["O", 0.3443, 0.6761, 0.964], ["O", 0.0142, 0.0249, 0.9633], ["Ga", 0.5419, 0.0372, 0.846], ["O", 0.9998, 0.3489, 0.6851], ["O", 0.1697, 0.9459, 0.9053], ["O", 0.1775, 0.2038, 0.9096], ["O", 0.4805, 0.6144, 0.7336], ["Ga", 0.1777, 0.6891, 0.7371], ["O", 0.9972, 0.5037, 0.9635], ["O", 0.7407, 0.0509, 0.9101], ["O", 0.0086, 0.9899, 0.6454], ["Ge", 0.1685, 0.0081, 0.6692], ["Ga", 0.1545, 0.5275, 0.672], ["O", 0.0009, 0.2843, 0.8761], ["Ga", 0.3633, 0.156, 0.7253], ["O", 0.3051, 0.667, 0.6467], ["O", 0.6609, 0.8212, 0.9643], ["O", 0.8352, 0.1401, 0.6473], ["O", 0.5005, 0.8602, 0.6956], ["O", 0.2428, 0.3047, 0.7517], ["Ga", 0.5511, 0.3705, 0.7809], ["O", 0.5136, 0.1349, 0.9134], ["O", 0.1849, 0.827, 0.9636], ["Ge", 0.8531, 0.0435, 0.7511], ["O", 0.7292, 0.1797, 0.8568], ["Ga", 0.5822, 0.5244, 0.7181], ["O", 0.4687, 0.473, 0.6474], ["O", 0.6785, 0.5177, 0.7531], ["O", 0.9612, 0.6419, 0.914], ["O", 0.2041, 0.0146, 0.7454], ["Ge", 0.3194, 0.3416, 0.6702], ["Ga", 0.7392, 0.8931, 0.9279], ["Ge", 0.9828, 0.8057, 0.9005], ["O", 0.0409, 0.8296, 0.811], ["O", 0.8352, 0.3383, 0.7465], ["Ga", 0.2039, 0.3606, 0.888], ["O", 0.1699, 0.3317, 0.6451], ["Ga", 0.2516, 0.1202, 0.8438], ["O", 0.8965, 0.9031, 0.749], ["Ge", 0.8139, 0.5234, 0.6673], ["O", 0.5124, 0.8448, 0.8559], ["O", 0.8116, 0.3646, 0.9121], ["Ge", 0.6328, 0.7925, 0.8315], ["Ge", 0.3514, 0.0014, 0.8994], ["O", 0.3474, 0.8324, 0.9102], ["O", 0.7692, 0.7709, 0.8131], ["O", 0.28, 0.4668, 0.6912], ["Ga", 0.432, 0.6737, 0.8816], ["O", 0.8493, 0.4733, 0.7022], ["O", 0.8231, 0.636, 0.9627], ["Ge", 0.8609, 0.5106, 0.9422], ["O", 0.3223, 0.5219, 0.9113], ["O", 0.1365, 0.3882, 0.8026], ["Ga", 0.0094, 0.6518, 0.8158], ["O", 0.57, 0.7377, 0.9119], ["O", 0.4209, 0.4463, 0.7981], ["Ga", 0.8527, 0.5231, 0.7495], ["O", 0.0134, 0.8713, 0.6933], ["O", 0.2728, 0.5246, 0.86], ["O", 0.1716, 0.327, 0.9643], ["O", 0.3458, 0.316, 0.8585], ["O", 0.6952, 0.3423, 0.9616], ["O", 0.6721, 0.8258, 0.6464], ["O", 0.3149, 0.1706, 0.6461], ["Ga", 0.3448, 0.8599, 0.6748], ["O", 0.9882, 0.526, 0.6472], ["O", 0.3154, 0.0163, 0.6925], ["O", 0.491, 0.982, 0.9642]]}, "definitions": "The barrier for holes is the channel's valence edge less the insulator's, and that for electrons is the insulator's conduction edge less the channel's. By our own rule, the glass's valence edge passes over one filled level for every 20 anions, which in oxides usually puts it 0.2 to 0.7 eV under the highest, and with nitrogen can put it further. Its conduction edge passes over up to as many empty levels that are spread over fewer than ten atoms.", "run_times": ["r²SCAN and HSE06 on the channel's crystal (8 atoms): 8 s on 16 vCPUs (Intel Xeon).", "melt, quench and vibrations of the glass with PET-MAD, 6 runs (116 atoms): 2,116 to 2,447 s each on 4 vCPUs (AMD EPYC).", "r²SCAN relaxation of the glass in the DFT code, 6 runs (116 atoms): 174 to 456 s each on 16 vCPUs (AMD EPYC, Intel Xeon).", "levels of the glass in the DFT code, once with HSE06 and twice with dielectric-dependent PBE0, 6 runs (116 atoms): 401 to 1,393 s each on 16 vCPUs (AMD EPYC).", "melt and quench of the insulator on the channel with PET-MAD, 10 runs (288 atoms): 1,016 to 2,213 s each on 16 vCPUs (AMD EPYC).", "r²SCAN relaxation of the stack in the DFT code, 10 runs (384 atoms): 258 to 813 s each on 16 vCPUs (Intel Xeon)."]}